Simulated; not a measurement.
{"formula": "PdAu5Sn8", "space_group": "I-4", "property": "electric field gradients and quadrupole couplings", "method": {"name": "r²SCAN", "program": "our DFT code", "known_error": "These runs use's own PAW data, which differ from the ground state's."}, "notes": ["The gradients are for atoms at rest. Vzz is the tensor's principal value of largest size. A coupling is the size of eQVzz/h, for the isotope's tabulated quadrupole moment Q (Stone, IAEA, INDC(NDS)-0833, 2021). A site's number counts its element's sites in the structure's order.", "Spin–orbit coupling is left out, which can move the gradients at and beside Au and Sn. In our tests it moved some heavy elements' by next to nothing, and Bi's in Bi₂Se₃ by over half."], "caution": "Some of these results are doubtful; see the notes after them.", "values": {"sites": {"Pd": {"Vzz_1e21_V_per_m2": -0.84, "asymmetry": 0.0, "isotope": "105Pd", "quadrupole_coupling_size_MHz": 13.4, "highest_NQR_line_MHz": 4.01}, "Au1": {"Vzz_1e21_V_per_m2": 14.4, "asymmetry": 0.0, "Vzz_axis": "along c", "isotope": "197Au", "quadrupole_coupling_size_MHz": 191, "highest_NQR_line_MHz": 95.4}, "Au2": {"Vzz_1e21_V_per_m2": 11.4, "asymmetry": 0.75, "Vzz_axis": "at right angles to c", "isotope": "197Au", "quadrupole_coupling_size_MHz": 151, "highest_NQR_line_MHz": 82.4}, "Sn1": {"Vzz_1e21_V_per_m2": 10.1, "asymmetry": 0.76}, "Sn2": {"Vzz_1e21_V_per_m2": 5.84, "asymmetry": 0.44}}}, "structure": {"cell": {"a": 8.74, "c": 8.43}, "sites": [["Pd", "2a", 0, 0, 0], ["Au", "2c", 0, 0.5, 0.25], ["Au", "8g", 0.1342, 0.2657, 0.5927], ["Sn", "8g", 0.0328, 0.184, 0.284], ["Sn", "8g", 0.087, 0.3141, 0.9216]], "relaxed_in": "r²SCAN", "starting_structure": "a calculated one from the Alexandria database"}, "ground_state": {"method": "r²SCAN", "program": "our DFT code", "energy_above_hull_meV_per_atom": 142, "magnetic_order": "none"}, "notes_on_the_results": {"notes": ["By Löwdin's projections in our DFT code, Au1's d orbitals hold 9.64 electrons, and dxy + dx²−y² − (dxz + dyz)/2 − dz² is −0.10, with z along the axis of Vzz; Au2's d orbitals hold 9.64 electrons, and dxy + dx²−y² − (dxz + dyz)/2 − dz² is −0.05, with z along the axis of Vzz. These counts move charge from anions to cations, so they compare only between sites with like neighbours, and to about 0.03 electron. A positive imbalance makes Vzz more positive, but uneven p orbitals, which aren't counted, often outweigh it.", "The gradient at Pd is what is left of large parts that cancel. In our repeats of gradients over 0.3 × 10²¹ V/m² that passed our other checks, our DFT code's and VASP's sizes differed by over a quarter at 3 of 36 sites of Pd.", "The gradient at Au1 and Au2 is less sure than the known error says. Those of linear gold(I) were 11 to 38% too small, and those of square-planar gold(III) up to 1.9 mm/s off, most of all where the measured one is near zero.", "At Pd, Sn1 and Sn2, a coarser mesh of k-points may change the gradient by up to a quarter, or by 0.04 × 10²¹ V/m² where it is small."]}, "run_times": {"this_property": ["Our DFT code, r²SCAN single point with electric field gradients (14 atoms, 576 k-points): 6.5 min on 4 vCPUs (Intel Xeon).", "Our DFT code, r²SCAN single point with electric field gradients on a coarser k-mesh as a check (14 atoms, 256 k-points): 2.4 min on 4 vCPUs (Intel Xeon).", "Our DFT code, r²SCAN single point (14 atoms, 256 k-points): 12 s on 16 vCPUs (AMD EPYC).", "Together these used 39 vCPU-minutes."]}}